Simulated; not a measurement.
{"formula": "Na2ZnSn2S6", "space_group": "Fdd2", "property": "electric field gradients and quadrupole couplings", "method": {"name": "r²SCAN+rVV10", "program": "dft", "known_error": "In our tests on 74 crystals, 83 quadrupole couplings of various elements lay typically 10% from the measured ones, and within 25% four times in five, though small ones can be far off."}, "notes": ["The gradients are for atoms at rest. Vzz is the tensor's principal value of largest size. A coupling is the size of eQVzz/h, for the isotope's tabulated quadrupole moment Q (Stone, IAEA, INDC(NDS)-0833, 2021). A site's number counts its element's sites in the structure's order.", "Spin–orbit coupling is left out, which can move the gradients at and beside Sn. In our tests it moved some heavy elements' by next to nothing, and Bi's in Bi₂Se₃ by over half.", "The remaining notes are on the crystal's structure and ground state.", "The gap in r²SCAN+rVV10 is typically 20 to 30% too narrow, by our tests."], "caution": "Some of these results are doubtful; see the notes after them.", "values": {"sites": {"Na": {"Vzz_1e21_V_per_m2": 1.12, "asymmetry": 0.31, "Vzz_axis": "at 82° to its shortest bond (to S)", "isotope": "23Na", "quadrupole_coupling_size_MHz": 2.82, "highest_NQR_line_MHz": 1.43}, "Zn": {"Vzz_1e21_V_per_m2": -0.75, "asymmetry": 0.98, "isotope": "67Zn", "quadrupole_coupling_size_MHz": 2.2, "highest_NQR_line_MHz": 0.586}, "Sn": {"Vzz_1e21_V_per_m2": 8.09, "asymmetry": 0.75}, "S1": {"Vzz_1e21_V_per_m2": 13.9, "asymmetry": 0.56, "isotope": "33S", "quadrupole_coupling_size_MHz": 23.4, "highest_NQR_line_MHz": 12.3}, "S2": {"Vzz_1e21_V_per_m2": -15.5, "asymmetry": 0.45, "isotope": "33S", "quadrupole_coupling_size_MHz": 26.1, "highest_NQR_line_MHz": 13.5}, "S3": {"Vzz_1e21_V_per_m2": 13.2, "asymmetry": 0.61, "isotope": "33S", "quadrupole_coupling_size_MHz": 22.2, "highest_NQR_line_MHz": 11.8}}}, "structure": {"cell": {"a": 13.008, "b": 23.448, "c": 7.241}, "sites": [["Na", "16b", 0.0785, 0.2005, 0], ["Zn", "8a", 0, 0, 0.2376], ["Sn", "16b", 0.1225, 0.1111, 0.5143], ["S", "16b", 0.0372, 0.4208, 0.5545], ["S", "16b", 0.0547, 0.3629, 0.0762], ["S", "16b", 0.1044, 0.2648, 0.6724]], "relaxed_in": "r²SCAN+rVV10", "starting_structure": "a measured one from the Crystallography Open Database"}, "ground_state": {"method": "r²SCAN+rVV10", "program": "dft", "energy_above_hull_meV_per_atom": 45, "magnetic_order": "none"}, "notes_on_the_results": {"notes": ["Where the asymmetry is near 1, Vzz's sign and axis say little."]}, "run_times": {"this_property": ["r²SCAN+rVV10 single point with electric field gradients (22 atoms, 75 k-points): 25 s on 16 vCPUs (AMD EPYC)."]}}